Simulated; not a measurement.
{"property": "capture of carriers at a defect's level", "host": "β-Ga₂O₃", "formula": "Ga2O3", "space_group": "C2/m", "defect": "Mg on a site of Ga next to N on a site of O", "symbol": "Mg_Ga–N_O", "level": "(-1/-2)", "lies_on": "site 2 of Ga's 2 kinds (6 O at a mean 2.00 Å in the crystal) and site 2 of O's 3 kinds (4 Ga at a mean 2.01 Å in the crystal)", "method": "Every value is calculated by DFT, and not measured, in our plane-wave PAW DFT code. Each is under its method's name: the screened hybrid HSE06; DD-r²SCAN, which is r²SCAN with a share of 1/ε∞ = 0.265 of unscreened exact exchange; the middle-range hybrid HISS; or plain r²SCAN, whose gap is too narrow. The cell has 170 sites, on r²SCAN's lattice, with one mean-value k-point and smooth cutoffs centred on 510 eV (HSE06 and HISS) and 540 eV (DD-r²SCAN and r²SCAN). Each charge's start came from a search of many sites, shapes and spins in r²SCAN and HSE06, on an earlier build. HSE06 relaxed those starts. To find two states that a downhill path joins, one charge's structure is then given the other charge and relaxed. Each method relaxed both states at those spins, and followed each along the line through the minima, with closed shells kept unpolarised. Lower electronic states were searched for at both minima's structures, and not at the other points. The points take a looser SCF tolerance than the default, which moved a test's energy by under 0.2 meV. Where the carrier leaves its orbital on the defect, the difference of the two curves is extended as a straight line. Levels have Kumagai and Oba's correction (Phys. Rev. B 89, 195205), and count from that method's own band edges. The ions beyond the cell are added, as a second vibration that a point charge displaces, to the relaxation energies, Huang–Rhys factors, light, barriers and cross-sections. Cross-sections follow Alkauskas, Yan and Van de Walle (Phys. Rev. B 90, 075202), on each method's anharmonic curves. All take HSE06's electron–phonon coupling with the bands within 26 meV of the edge, uncorrected for the cell's charge, and a point charge's Sommerfeld factor at HSE06's harmonic mean mass. That analysis is by our own code. There is no spin–orbit coupling, dispersion term, vibrational entropy or narrowing of the gap by vibrations.", "lab_check": {"result": "This kind missed most of the marks that were set before it was compared with measurements. Only its levels passed. The figures are HSE06's, mostly for Si, Ge and GaN, and no gate oxide or silicon nitride was checked.", "levels": "Passed in HSE06 and DD-r²SCAN, and missed in the other two. 55 of 57 were found, and missed by 0.13 eV on average (10% of the gap), and by up to 0.67. DD-r²SCAN's missed by 0.13, HISS's by 0.18 and r²SCAN's by 0.28. Differences within a host missed by 0.14 eV, which is 90% of their mean size, though those over 0.2 eV had the right sign in 93% of pairs. The only three in oxides (Ga₂O₃ and ZnO) were all about 0.4 eV too shallow (34 to 71% of their depth). HSE06's gaps of GaN and AlN are 8% too narrow, and the other hybrids' 5 to 16% too wide. Oxides' gaps may be further off.", "relaxation_energies": "Missed. 20 were too large by 0.17 eV on average (53% of the measured mean), as an offset and not a factor, and the other hybrids' were larger still. In GaN about 0.07 eV of that comes from how the measured ones are defined. Changes within a host were good to 28%, and those over 0.1 eV had the right sign in 96% of pairs. Ten phonon energies were 37% too low, largely as they leave out the ions beyond the cell.", "light": "Missed. All 16 energies were too low, by 0.45 eV on average (17%; DD-r²SCAN's missed by 12% and HISS's by 11%) and by up to 1.3 in ZnO, though changes over 0.2 eV within a host all had the right sign. Ten widths in GaN were within 11% on average, but their order was unreliable.", "cross_sections": "Missed badly. 30 of 44 got a value. The 16 that release under three times their relaxation energy were off by a median factor of 10, and by up to 10⁵. The other 14 were off by a median factor of about 6,000, and by up to 10¹⁰ or more, nearly all too low, as were all 7 at attractive centres.", "barriers": "Missed. The cross-sections' own had a value for only 11, which missed by 0.02 eV on average, or as much as their size. Of the 16 classical barriers on the curves, 8 were under 0.1 eV, and the rest were 0.12 to 2.3 eV. So a high barrier or a small cross-section here doesn't show that the real capture is slow."}, "known_error": "A random sample, of 69 levels of 25 defects, was repeated in HSE06 in a cell about twice as large, at one k-point. In gaps over 2 eV the levels moved by 0.3% of the gap on average, the relaxation energies by 1.5% of their mean and the barriers by 5% of theirs. In narrower gaps those were 1.3%, 7% and 27%, the last mostly in a few cases. Cross-sections typically moved under twofold, but at worst by over 10⁵ (in Ge). By the later, fuller set of those repeats, about one in nine distances between the minima, and one in seven Huang–Rhys factors, moved by 10% or more. Searching 26 crossings in all coordinates changed their barriers by about 20% of their mean, and lowered 5 by over 0.1 eV. In a small cell, VASP's HSE06 repeated 172 sums of the two relaxation energies to 0.3% of their mean in the wider gaps, and to 0.5% in the narrower. In one more it ended in another electronic state, and was 55% higher. A barrier that rests on an extended curve is rough. Searching 61 defects again, with three times the random moves, found a lower state at 7 of their 183 stable charges (4%).", "definitions": "Q is the mass-weighted distance along the straight line from the higher charge's minimum (x = 0) to the lower's (x = 1). A charge's relaxation energy is its energy at the other's structure above its own minimum. Its phonon energy is from the cell's curvature along Q about that minimum, and its Huang–Rhys factor counts the phonons in its relaxation. A barrier on the curves is the least classical energy at which the two states meet, with the carrier at its band's edge. Tunnelling or a crossing off the line can make a real activation energy far lower, and a repulsive centre's field adds to it. Marcus's is (released − λ)²/4λ, for the mean relaxation energy λ, where the two are within twofold. A capture is inverted if it releases more than the final charge's relaxation energy. Light's energies are vertical ones, between the level and that band's edge. They're given where they lie in the gap and both charges keep the carrier on the defect, and don't show that it glows. A width is at half height, for a Gaussian. It takes one vibration along the line for all those in the cell, and so is narrower than they would give wherever soft and stiff ones both take part. A cross-section is for direct capture by many phonons alone, into one final structure, and is the coefficient over √(3kT/m), with the density-of-states mass. It leaves out capture through excited or hydrogen-like states, other vibrations, Auger capture and light, so a real one can be far larger. The carrier is taken to be in its band, though many oxides trap holes by themselves. A host's atom between the sites, with an empty site beside it, has sometimes just swung aside by about 1 Å, with its bonds whole. A small v is a vacancy.", "notes_with_values_in_HSE06_unless_they_name_another_method": ["In this host HSE06 traps a hole with no defect, about 0.24 eV from its band's edge. So a defect binds one only by as much as its level is deeper than that.", "Some of these results are doubtful; see the notes after them."], "band_gap_eV": {"HSE06": 4.21, "DD-r²SCAN": 5.54, "HISS": 5.39, "r²SCAN": 3.02}, "level_above_valence_band_eV": {"HSE06": 2.74, "DD-r²SCAN": 3.6, "HISS": 3.48, "r²SCAN": 1.93}, "distance_between_the_minima_u½Å": {"HSE06": 2.29, "DD-r²SCAN": 2.33, "HISS": 2.37, "r²SCAN": 2.2}, "longest_move_of_an_atom_Å": {"HSE06": 0.17, "DD-r²SCAN": 0.17, "HISS": 0.17, "r²SCAN": 0.16}, "part_of_each_relaxation_energy_from_ions_beyond_the_cell_eV": 0.3, "states": [{"charge": -1, "net_spin_μB": 1, "structure_in_HSE06": "One Mg lies on a 6-fold site of Ga, with 5 O at 1.97 to 2.15 Å and 1 N at 2.42 Å. One N lies on a 4-fold site of O, with 3 Ga at 1.88 to 2.01 Å and 1 Mg at 2.42 Å. Those two atoms are 2.42 Å apart.", "relaxation_energy_eV": {"HSE06": 1.21, "DD-r²SCAN": 1.3, "HISS": 1.35, "r²SCAN": 1.07}, "phonon_energy_meV": {"HSE06": 38, "DD-r²SCAN": 39, "HISS": 39, "r²SCAN": 37}, "Huang_Rhys_factor": {"HSE06": 28.0, "DD-r²SCAN": 30.0, "HISS": 31.0, "r²SCAN": 25.0}}, {"charge": -2, "net_spin_μB": 0, "structure_in_HSE06": "One Mg lies on a 6-fold site of Ga, with 5 O at 2.02 to 2.18 Å and 1 N at 2.11 Å. One N lies on a 4-fold site of O, with 3 Ga at 1.82 to 1.92 Å and 1 Mg at 2.11 Å. Those two atoms are 2.11 Å apart.", "relaxation_energy_eV": {"HSE06": 1.28, "DD-r²SCAN": 1.34, "HISS": 1.38, "r²SCAN": 1.17}, "phonon_energy_meV": {"HSE06": 42, "DD-r²SCAN": 42, "HISS": 43, "r²SCAN": 41}, "Huang_Rhys_factor": {"HSE06": 27.0, "DD-r²SCAN": 28.0, "HISS": 29.0, "r²SCAN": 25.0}}], "electron_capture": {"reaction": "Mg_Ga–N_O(-1) + e⁻ → Mg_Ga–N_O(-2)", "centre": "repulsive", "energy_released_eV": {"HSE06": 1.47, "DD-r²SCAN": 1.94, "HISS": 1.91, "r²SCAN": 1.09}, "barrier_on_the_curves_eV": {"HSE06": 0.01, "DD-r²SCAN": 0.07, "HISS": 0.05, "r²SCAN": 0.0}, "Marcus's_barrier_eV": {"HSE06": 0.01, "DD-r²SCAN": 0.07, "HISS": 0.06, "r²SCAN": 0.0}, "emitted_light_eV": {"HSE06": 0.19, "DD-r²SCAN": 0.59, "HISS": 0.53}, "absorbed_light_that_frees_the_carrier_eV": {"HSE06": 2.68, "DD-r²SCAN": 3.24, "HISS": 3.26, "r²SCAN": 2.16}, "direct_multiphonon_cross_section_at_300_K_cm²": {"HSE06": 2.1e-17, "DD-r²SCAN": 4.8e-18, "HISS": 7.2e-18, "r²SCAN": 2.1e-17}, "its_range_among_the_hybrids_in_decades": 0.6, "in_HSE06": {"coupling_eV_per_u½Å": 0.012, "coupling_taken_at": "Mg_Ga–N_O(-2)", "Sommerfeld_factor_at_300_K": 0.029, "coefficient_at_300_K_cm³_per_s": 4.8e-10, "cross_section_cm²": {"150 K": 8.3e-18, "450 K": 3e-17}, "its_activation_energy_near_300_K_eV": 0.03}}, "hole_capture": {"reaction": "Mg_Ga–N_O(-2) + h⁺ → Mg_Ga–N_O(-1)", "centre": "attractive", "energy_released_eV": {"HSE06": 2.74, "DD-r²SCAN": 3.6, "HISS": 3.48, "r²SCAN": 1.93}, "barrier_rests_on_an_extended_curve_in": "HSE06, DD-r²SCAN, HISS and r²SCAN", "Marcus's_barrier_eV": {"HSE06": 0.45, "DD-r²SCAN": 0.99, "HISS": 0.82, "r²SCAN": 0.15}, "emitted_light_eV": {"HSE06": 1.53, "DD-r²SCAN": 2.3, "HISS": 2.13, "r²SCAN": 0.87}, "its_width_at_0_K_eV": {"HSE06": 0.56, "DD-r²SCAN": 0.58, "HISS": 0.6, "r²SCAN": 0.51}, "absorbed_light_that_frees_the_carrier_eV": {"HSE06": 4.02, "DD-r²SCAN": 4.95, "HISS": 4.86}, "doubts_on_the_cross_section": "An attractive centre often captures much faster through its hydrogen-like states.", "direct_multiphonon_cross_section_at_300_K_cm²": {"HSE06": 2.4e-18, "DD-r²SCAN": 2.4e-23, "HISS": 1.1e-21, "r²SCAN": 5.4e-15}, "its_range_among_the_hybrids_in_decades": 5.0, "in_HSE06": {"coupling_eV_per_u½Å": 0.023, "coupling_taken_at": "Mg_Ga–N_O(-1)", "Sommerfeld_factor_at_300_K": 56.0, "coefficient_at_300_K_cm³_per_s": 1.5e-11, "cross_section_cm²": {"150 K": 9.2e-19, "450 K": 1.1e-17}, "its_activation_energy_near_300_K_eV": 0.07}}, "agreement_between_methods": {"the_level_lies": {"in the gap's upper half": "HSE06, DD-r²SCAN, HISS and r²SCAN"}, "the_lower_barrier_on_the_curves_is": {"the electron's": "HSE06, DD-r²SCAN, HISS and r²SCAN"}, "the_electron's_capture_is": {"inverted": "HSE06, DD-r²SCAN and HISS", "not inverted": "r²SCAN"}, "the_hole's_capture_is": {"inverted": "HSE06, DD-r²SCAN, HISS and r²SCAN"}, "range_of_λ_among_the_hybrids_as_percent_of_its_mean": 9}, "atoms_in_HSE06": {"orbital_that_takes_the_carrier": "By Löwdin's projections at x = 0.5 and one k-point, which can make like atoms differ, it has 75% on N1 (mostly p), and 1% on the half of the atoms that is furthest from the defect.", "bonds_and_near_distances_that_change_most_Å_from_-1_to_-2": ["Mg1–N1 2.423 → 2.110", "N1–Ga3 2.008 → 1.924", "O1–Mg1 1.970 → 2.054", "O4–Ga2 2.042 → 2.118", "Ga2–N1 1.970 → 1.895", "O6–Ga3 2.160 → 2.226"], "columns": "atom | place at x = 0, in Å from the defect's middle | move to x = 1, in Å | moments at x = 0 and 1, in μB | Bader charges likewise", "nearest_atoms": ["Mg1 | 0.09 0.90 -0.81 | -0.04 -0.09 0.11 | 0.04 0.00 | 1.75 1.75", "N1 | -0.09 -0.90 0.81 | 0.01 0.13 -0.11 | 0.75 0.00 | -1.23 -1.74", "Ga1 | -1.51 -0.71 2.03 | 0.10 -0.01 -0.09 | 0.03 0.00 | 1.91 1.87", "Ga2 | 1.78 -0.65 1.38 | -0.10 -0.02 0.01 | 0.02 0.00 | 2.00 1.97", "O1 | 0.45 2.47 -1.94 | -0.02 -0.04 0.03 | 0.00 0.00 | -1.41 -1.40", "O2 | -1.89 0.82 -1.04 | -0.03 0.02 -0.05 | 0.01 0.00 | -1.39 -1.39", "Ga3 | 0.04 -2.18 -0.73 | 0.00 0.07 0.06 | 0.02 0.00 | 2.01 1.98", "O3 | 0.44 -0.74 -1.91 | 0.06 -0.01 -0.05 | 0.01 0.00 | -1.40 -1.40", "O4 | 1.99 0.85 0.01 | 0.04 0.05 0.01 | 0.01 0.00 | -1.40 -1.40", "O5 | -0.11 2.41 0.71 | 0.00 0.05 0.02 | 0.01 0.00 | -1.39 -1.39", "O6 | -0.13 -3.78 0.71 | 0.00 -0.05 0.02 | 0.02 0.00 | -1.34 -1.35"]}, "curves_in_HSE06": {"columns": "x | Q in u½Å | the cell's energy in eV above its own minimum, of Mg_Ga–N_O(-1) | of Mg_Ga–N_O(-2). Brackets mark a point that the curve leaves out, as one charge's electrons are changing their state there or before it, and a dash one that wasn't obtained.", "points": ["-1.75 | -4.00 | 2.593 | (5.946)", "-1.27 | -2.92 | 1.395 | 4.398", "-0.83 | -1.90 | 0.596 | 3.008", "-0.39 | -0.91 | 0.137 | 1.831", "0.00 | 0.00 | 0.000 | 0.979", "0.25 | 0.57 | 0.056 | 0.566", "0.50 | 1.15 | 0.225 | 0.259", "0.75 | 1.72 | 0.510 | 0.067", "1.00 | 2.29 | 0.913 | 0.000", "1.71 | 3.92 | (2.652) | 0.624", "2.04 | 4.68 | – | 1.431", "2.36 | 5.41 | – | 2.643"]}, "host_crystal": {"primitive_cell_Å": ["0.0000 3.0398 0.0000", "-1.3888 0.0000 5.6410", "6.1283 -1.5199 0.0022"], "supercell_matrix": [[-2, -2, -1], [-4, 1, 0], [1, -1, -2]], "nearest_image_Å": 12.6, "means_over_directions_in_r²SCAN": {"optical_permittivity": 3.78, "static_permittivity": 11.0, "mean_longitudinal_optical_phonon_meV": 80}, "masses_of_one_band_and_valley_in_HSE06": {"electron": {"density_of_states": 0.27, "harmonic_mean": 0.27}, "hole": {"density_of_states": 3.7, "harmonic_mean": 3.6}}}, "notes_on_the_results": {"notes_with_values_in_HSE06_unless_they_name_another_method": ["This Mg_Ga–N_O(-1) lies 0.36 eV above the lowest that was found at that charge, which lies on site 2 of Ga's 2 kinds (6 O at a mean 2.00 Å in the crystal) and site 3 of O's 3 kinds (3 Ga at a mean 1.87 Å in the crystal). The level between the two charges' lowest states, which needs a change of site, is at 3.10 eV from the valence band's edge.", "In the search for starts this pair at -1 and -2 lay above its separated parts at every Fermi level, so there it isn't bound, and would last only while they can't move."]}, "run_times": ["HSE06 relaxation and search for lower electronic states in our DFT code, 4 runs (170 atoms): 23 to 34 s each on one H100.", "HSE06 in our DFT code: both charges' relaxations, the points of both curves, and the searches for lower electronic states (170 atoms): 244 s on one H100.", "HSE06 relaxation of the perfect supercell, and band edges in the primitive cell, in our DFT code (170 atoms): 19 s on one H200.", "HSE06 electron–phonon couplings with the band edges in our DFT code (170 atoms): 184 s on one H100.", "DD-r²SCAN in our DFT code: both charges' relaxations, the points of both curves, and the searches for lower electronic states (170 atoms): 355 s on one H100.", "DD-r²SCAN relaxation of the perfect supercell, and band edges in the primitive cell, in our DFT code (170 atoms): 17 s on one H200.", "HISS in our DFT code: both charges' relaxations, the points of both curves, and the searches for lower electronic states (170 atoms): 321 s on one H100.", "HISS relaxation of the perfect supercell, and band edges in the primitive cell, in our DFT code (170 atoms): 51 s on one H200.", "r²SCAN in our DFT code: both charges' relaxations, the points of both curves, and the searches for lower electronic states (170 atoms): 815 s on 32 vCPUs (Intel Xeon 6975P-C).", "r²SCAN relaxation of the perfect supercell, and band edges in the primitive cell, in our DFT code (170 atoms): 20 s on 32 vCPUs (AMD EPYC)."]}